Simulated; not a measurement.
{"about": "The threshold displacement energy is the least kinetic energy that one atom of a crystal has to be given for a defect to be left behind. It decides which ions and electrons damage the crystal in plasma etching, ion implantation and electron microscopy, and it depends strongly on the direction of the kick.", "case": "Al, bonded to 4 As, in AlAs (zinc blende structure), kicked in one direction (random direction 3, along [−1 −0.72 0.65], 11° from pointing at a bonded neighbour)", "series": ["Displacing Al, bonded to 4 As, in AlAs (zinc blende structure), as the kick's direction (indexed in cubic axes) changes", "Displacing an atom A, bonded to 4 X, in crystals AX of the zinc blende structure, with the kick's direction fixed (random direction 3, along [−1 −0.72 0.65], 11° from pointing at a bonded neighbour), as the crystal changes"], "method": "Born–Oppenheimer molecular dynamics in r²SCAN, in VASP (plane waves to 300 eV, the PAW files Al, As, one mean-value k-point, no spin, and Gaussian smearing of 0.1 eV), in a cell of 144 atoms at the lattice constants of r²SCAN. One atom of the relaxed crystal is given the kick, and our own velocity Verlet integrator moves the atoms on VASP's forces. Friction on the half of the atoms that lie farthest from the kick stands in for the rest of the crystal. A trajectory ends once every atom is back on a site of its own element, though not necessarily its first one, or once the damage has stopped changing. What is left is then relaxed, and counts as damage if an atom is still out of place and the cell lies over 0.5 eV above the perfect one. The kick is raised in strides of 20%, or more while no atom gets far, and the first stride that leaves damage is halved. Where an atom first went over 1.8 bonds and came back, at under two thirds of the threshold, the kicks 9.5% on either side are tried too.", "limits": "The nuclei are classical and start at rest, with no thermal or zero-point motion, which would blur the threshold. The electrons stay in their lowest state without spin, so excited states and doping play no part. The cell as a whole is neutral, though a vacancy and an interstitial in it can take opposite charges. Damage counts as lasting if it's still there at the end, however small the barrier to its healing, so much of it may not survive at room temperature. A stronger kick doesn't always leave more damage, and a narrow window of damage can be missed between the kicks that were tried, or below them.", "tests_of_the_method": "The cell's size, the friction and the rules for ending a trajectory were tested without DFT, on 180 thresholds in eight classical models of Si, diamond, SiC, GaN, CdTe, quartz and MgO, against longer runs in cells of about 4,000 atoms with no friction, and with the damage relaxed in both. Of the thresholds for any damage, 60% were the same and 86% within 20%, but 8% differed by over a factor of 1.5, and those for a vacancy and an interstitial did about as well. In the same models a search in steps of 9.5% found a lower window of damage in a tenth of the cases, a median 30% lower. The PAW files' errors at short range are from two free atoms' energy in r²SCAN, in VASP at 400 eV, less that with all electrons, in PySCF. Of 24 relaxed vacancy–interstitial pairs that were drawn at random (in Al2O3, AlN, GaAs, Ge, MgO, Si3N4, SiC, SiGe, SiO2), and run for 0.5 ps at about 250 K, 24 lasted. ", "lab_check": "In tetrahedral semiconductors this method passed its check against measurements. It sets r²SCAN's least threshold for a vacancy and an interstitial, over 10 to 16 directions, against one study's least threshold for each atom, as measured by irradiation with electrons: Si in Si, 10.4 against 12.9 eV (−19%, Loferski and Rappaport, Phys. Rev. 111, 432 (1958)); Ge in Ge, 9.52 against 14.5 eV (−34%, Loferski and Rappaport, Phys. Rev. 111, 432 (1958)); C in diamond, 31.1 against 35 eV (−11%, Phys. Rev. B 14, 3690 (1976)); C in SiC (3C), 18 against 21 eV (−14%, Limoge, C. R. Physique 9, 370 (2008)); As in GaAs, 10.4 against 10 eV (+4%, Barry et al., IEEE Trans. Nucl. Sci. 37, 1726 (1990)); P in InP, 10.4 against 8 eV (+30%, Massarani and Bourgoin, Phys. Rev. B 34, 2470 (1986)); Ga in GaN, 23.7 against 19 eV (+25%, IEEE Trans. Nucl. Sci. (2002)). The median error is 19%, against a pass mark of 25%. Of the 13 pairs whose measured values differ by a factor of 1.5 or more, 11 are in the right order, against a mark of 80%, and the error in their log ratios is 32% of those ratios' size, against a mark of 50%. Our rule for an empty site was changed after InP's first results had been seen. That is 7 of the 14 atoms that were planned, and the rest were left out for their cost and their little use in chips. Indium in InP wasn't among them, as its two measurements disagree (3 to 4 eV, and 6.7), but our 10.4 eV is at least 55% over both, and with 6.7 the pairs' order would just miss its mark. Our damage may be among any element and has to last only a picosecond or less, whereas a measurement is put down to one element, and sees only defects that last far longer.", "crystal_in_r²SCAN": {"name": "AlAs (zinc blende structure)", "axes_in_which_directions_are_indexed_Å": {"a": [5.676, 0.0, 0.0], "b": [0.0, 5.676, 0.0], "c": [0.0, 0.0, 5.676]}, "volume_per_atom_Å³": 22.86, "masses_Da": {"Al": 26.98, "As": 74.92}, "shortest_distance_between_the_supercell's_images_Å": 16.5, "the_struck_atom's_bonds_Å": {"As": [2.46, 2.46, 2.46, 2.46]}, "the_struck_atom's_Bader_charge": 1.98, "mean_Bader_charges": {"Al": 1.98, "As": -1.98}}, "direction": {"name": "random direction 3, along [−1 −0.72 0.65], 11° from pointing at a bonded neighbour", "unit_vector": [-0.719, -0.515, 0.467], "atoms_near_its_line": [{"element": "As", "ahead_Å": 2.41, "aside_Å": 0.47}, {"element": "Al", "ahead_Å": 3.37, "aside_Å": 2.19}, {"element": "Al", "ahead_Å": 3.5, "aside_Å": 1.96}]}, "threshold_displacement_energy_in_r²SCAN": {"for_any_lasting_damage": {"eV": 21.6, "between_eV": [20.6, 22.6]}, "for_a_vacancy_and_an_interstitial": {"eV": 21.6, "between_eV": [20.6, 22.6]}, "about": "Each is the middle of the two kicks that it lies between. The second needs an empty site: one that is left over when as many sites as possible are each given an atom of their own, within 0.8 of their shortest bond, or 0.65 for an atom of another element that has a nearer site. The second is usually sought up to three times the first, or 153 eV. The first also counts switched bonds and swapped atoms, if they cost over 0.5 eV. Either counts damage among any of the crystal's elements, and not only the struck one."}, "kicks_tried_in_r²SCAN": [{"kick_eV": 6.91, "outcome": "no damage: the crystal healed", "farthest_move_of_the_struck_atom_Å": 0.93, "most_kinetic_energy_of_another_atom_eV": 3.4, "fs": 274, "steps": 70, "drift_in_energy_as_percent_of_the_kick": 0.7}, {"kick_eV": 8.29, "outcome": "no damage: the crystal healed", "farthest_move_of_the_struck_atom_Å": 1.05, "most_kinetic_energy_of_another_atom_eV": 4.1, "fs": 258, "steps": 67, "drift_in_energy_as_percent_of_the_kick": 0.9}, {"kick_eV": 9.95, "outcome": "no damage: the crystal healed", "farthest_move_of_the_struck_atom_Å": 1.16, "most_kinetic_energy_of_another_atom_eV": 5.1, "fs": 300, "steps": 84, "drift_in_energy_as_percent_of_the_kick": 0.6}, {"kick_eV": 11.9, "outcome": "no damage: the crystal healed", "farthest_move_of_the_struck_atom_Å": 1.27, "most_kinetic_energy_of_another_atom_eV": 6.2, "fs": 289, "steps": 86, "drift_in_energy_as_percent_of_the_kick": -0.5}, {"kick_eV": 14.3, "outcome": "no damage: the crystal healed", "farthest_move_of_the_struck_atom_Å": 2.23, "most_kinetic_energy_of_another_atom_eV": 7.6, "fs": 574, "steps": 148, "drift_in_energy_as_percent_of_the_kick": 0.0}, {"kick_eV": 17.2, "outcome": "no damage: the crystal healed", "farthest_move_of_the_struck_atom_Å": 1.97, "most_kinetic_energy_of_another_atom_eV": 9.2, "fs": 462, "steps": 134, "drift_in_energy_as_percent_of_the_kick": -0.3}, {"kick_eV": 20.6, "outcome": "no damage: the crystal healed", "farthest_move_of_the_struck_atom_Å": 4.79, "most_kinetic_energy_of_another_atom_eV": 11.1, "fs": 1105, "steps": 262, "drift_in_energy_as_percent_of_the_kick": -0.8}, {"kick_eV": 22.6, "outcome": "damage (empty sites: 1 As; atoms between sites or sharing one: 2 As)", "farthest_move_of_the_struck_atom_Å": 2.9, "most_kinetic_energy_of_another_atom_eV": 12.3, "stored_energy_eV": 7.78, "fs": 972, "steps": 238, "drift_in_energy_as_percent_of_the_kick": -0.6}, {"kick_eV": 24.8, "outcome": "damage (empty sites: 1 As; atoms between sites or sharing one: 2 Al and 1 As)", "farthest_move_of_the_struck_atom_Å": 3.0, "most_kinetic_energy_of_another_atom_eV": 13.5, "stored_energy_eV": 8.19, "fs": 1039, "steps": 247, "drift_in_energy_as_percent_of_the_kick": -0.8}], "course_of_the_weakest_damaging_kick_in_r²SCAN": {"kick_eV": 22.6, "columns": ["fs", "the struck atom's distance from its site, Å", "its kinetic energy, eV", "the cell's potential energy, eV"], "rows": [[3.56, 0.45, 21.01, 1.56], [5.43, 0.67, 18.09, 4.41], [7.48, 0.89, 12.54, 9.63], [11.64, 1.15, 2.29, 15.72], [17.0, 1.13, 6.07, 4.54], [25.15, 1.09, 5.58, 4.91], [37.59, 1.08, 1.64, 7.86], [54.05, 0.83, 2.63, 9.88], [81.35, 1.19, 2.11, 13.14], [123.89, 2.29, 0.81, 17.82], [182.15, 2.88, 0.06, 18.31], [272.01, 2.18, 1.0, 14.49], [405.6, 0.72, 1.22, 14.12], [611.2, 0.62, 0.41, 13.1], [913.08, 0.81, 0.18, 11.7]], "highest_potential_energy": {"eV": 18.74, "as_percent_of_the_kick": 83, "fs": 148.1, "the_struck_atom's_distance_from_its_site_Å": 2.59}, "most_kinetic_energy_of_another_atom": {"element": "As", "eV": 12.29, "fs": 20.3}, "closest_approaches_Å": {"Al–Al": 2.09, "Al–As": 1.49, "As–As": 2.11}, "error_of_the_PAW_files_for_two_free_atoms_that_close_as_percent_of_the_kick": {"Al–As": -0.6, "As–As": -0.1}}, "what_it_leaves_in_r²SCAN": {"kick_eV": 22.6, "the_struck_atom_ends": "on its own site, 0.3 Å from its start", "empty_sites": [{"element": "As", "from_the_struck_atom's_site_Å": 2.46}], "atoms_out_of_place": 2, "those_atoms": [{"atom": "another As (number 127)", "moved_Å": 6.03, "nearest_site": "As", "from_that_site_Å": 1.36, "from_the_nearest_empty_site_or_its_periodic_image_Å": 6.03, "shares_that_site_with_number": 21, "neighbours_Å": [["Al", 2.31], ["As", 2.44], ["Al", 2.55], ["Al", 2.58]]}, {"atom": "another As (number 21)", "moved_Å": 1.19, "nearest_site": "As", "from_that_site_Å": 1.19, "from_the_nearest_empty_site_or_its_periodic_image_Å": 8.1, "shares_that_site_with_number": 127, "neighbours_Å": [["Al", 2.33], ["As", 2.44], ["Al", 2.48], ["Al", 2.49]]}], "atoms_that_took_a_like_atom's_site": 0, "stored_energy_eV": 7.78, "stored_as_percent_of_the_kick": 34}, "energies_by_method": {"about": "Single points in VASP, without spin, on the r²SCAN structures from the kick of 22.6 eV, each less the perfect cell's energy in the same method. They show how far the methods agree on the energies behind the threshold, and aren't thresholds themselves.", "potential_energy_of_its_highest_frame": {"r²SCAN": {"eV": 18.74}, "PBEsol": {"eV": 15.92, "percent_over_r²SCAN": -15.0}, "RPBE": {"eV": 16.72, "percent_over_r²SCAN": -10.8}, "HSE06": {"eV": 18.85, "percent_over_r²SCAN": 0.6}, "with_other_settings": {"r²SCAN on four k-points": {"eV": 18.69, "percent_over_r²SCAN": -0.3}, "r²SCAN at 500 eV, with the PAW files Al_GW, As_GW": {"eV": 18.74, "percent_over_r²SCAN": 0.0}}, "the_methods_agree_on_its_sign": true}, "energy_stored_in_the_relaxed_damage": {"r²SCAN": {"eV": 7.78}, "PBEsol": {"eV": 6.65, "percent_over_r²SCAN": -14.5}, "RPBE": {"eV": 7.11, "percent_over_r²SCAN": -8.7}, "HSE06": {"eV": 7.66, "percent_over_r²SCAN": -1.5}, "with_other_settings": {"r²SCAN on four k-points": {"eV": 7.72, "percent_over_r²SCAN": -0.8}, "r²SCAN at 500 eV, with the PAW files Al_GW, As_GW": {"eV": 7.82, "percent_over_r²SCAN": 0.5}}, "the_methods_agree_on_its_sign": true}, "spin": "In r²SCAN, a start from parallel moments on the atoms around the damage finds no lower state with spin."}, "projectiles_from_r²SCAN's_threshold_for_any_damage": {"about": "The least energy with which each could hand a free atom of this element 21.6 eV, in one head-on collision. These aren't a real ion's thresholds: it loses energy on its way in and pushes on several atoms at once, but in a compound can hand on more by way of another element's atom.", "ions_eV": {"H": 156.0, "He": 48.0, "B": 26.4, "F": 22.3, "Ar": 22.4, "As": 27.7, "Xe": 38.2}, "electron_keV": 219.0}, "structures": {"about": "Lengths are in Å, positions are Cartesian, and atoms are counted from 0.", "primitive_cell": {"symbols": ["Al", "As"], "cell": [[0.0, 2.8381, 2.8381], [2.8381, 0.0, 2.8381], [2.8381, 2.8381, 0.0]], "positions": [[0.0, 0.0, 0.0], [1.4191, 1.4191, 1.4191]]}, "struck_atom_of_the_primitive_cell": 0, "supercell_in_primitive_vectors": [[-5, 2, 2], [-2, 5, -1], [2, 1, -5]], "struck_atom_of_the_supercell": {"number": 0, "starts_at": [14.191, -11.352, -2.838]}, "supercell_after_the_kick_of_22.6_eV": {"symbols": ["Al", "As", "Al", "As", "Al", "As", "Al", "As", "Al", "As", "Al", "As", "Al", "As", "Al", "As", "Al", "As", "Al", "As", "Al", "As", "Al", "As", "Al", "As", "Al", "As", "Al", "As", "Al", "As", "Al", "As", "Al", "As", "Al", "As", "Al", "As", "Al", "As", "Al", "As", "Al", "As", "Al", "As", "Al", "As", "Al", "As", "Al", "As", "Al", "As", "Al", "As", "Al", "As", "Al", "As", "Al", "As", "Al", "As", "Al", "As", "Al", "As", "Al", "As", "Al", "As", "Al", "As", "Al", "As", "Al", "As", "Al", "As", "Al", "As", "Al", "As", "Al", "As", "Al", "As", "Al", "As", "Al", "As", "Al", "As", "Al", "As", "Al", "As", "Al", "As", "Al", "As", "Al", "As", "Al", "As", "Al", "As", "Al", "As", "Al", "As", "Al", "As", "Al", "As", "Al", "As", "Al", "As", "Al", "As", "Al", "As", "Al", "As", "Al", "As", "Al", "As", "Al", "As", "Al", "As", "Al", "As", "Al", "As", "Al", "As", "Al", "As"], "cell": [[11.3525, -8.5144, -8.5144], [11.3525, -8.5144, 8.5144], [-11.3525, -8.5144, 8.5144]], "positions": [[14.13, -11.59, -2.66], [15.59, -9.99, -1.43], [14.22, -13.96, -0.37], [15.58, -12.74, 1.33], [14.12, -16.96, 2.78], [15.57, -15.6, 4.23], [16.97, -14.18, 2.79], [18.42, -12.78, 4.23], [14.21, -19.93, 5.67], [15.59, -18.46, 7.09], [8.5, -8.51, -5.67], [9.94, -7.11, -4.26], [8.48, -11.36, -2.85], [9.91, -9.88, -1.5], [11.4, -8.5, -2.88], [12.79, -7.09, -1.44], [8.51, -14.19, 0.0], [9.92, -12.7, 1.37], [11.16, -11.09, 0.13], [12.81, -9.89, 1.41], [8.57, -17.05, 2.87], [9.15, -16.0, 5.06], [11.64, -13.93, 2.59], [12.83, -12.66, 4.26], [14.26, -11.31, 2.83], [15.65, -9.9, 4.26], [8.53, -19.88, 5.68], [9.99, -18.53, 7.13], [11.33, -17.04, 5.62], [12.73, -15.6, 7.05], [14.17, -14.18, 5.65], [15.6, -12.77, 7.08], [8.51, -22.71, 8.53], [9.94, -21.33, 9.97], [5.63, -8.52, -2.86], [7.07, -7.1, -1.45], [2.86, -14.23, 0.03], [4.27, -12.78, 1.43], [5.66, -11.35, 0.0], [7.09, -9.92, 1.4], [8.48, -8.48, -0.01], [9.95, -7.09, 1.39], [2.86, -17.1, 2.9], [4.28, -15.63, 4.27], [5.69, -14.2, 2.85], [7.05, -12.69, 4.25], [8.5, -11.3, 2.85], [9.93, -9.9, 4.26], [11.35, -8.48, 2.84], [12.77, -7.1, 4.29], [5.69, -17.07, 5.66], [6.95, -15.6, 7.22], [8.3, -13.99, 5.88], [9.93, -12.69, 7.14], [11.35, -11.31, 5.67], [12.78, -9.92, 7.11], [5.71, -19.85, 8.51], [7.13, -18.44, 9.93], [8.54, -17.04, 8.47], [9.93, -15.61, 9.91], [0.0, -11.42, 0.04], [1.42, -9.94, 1.42], [2.8, -8.51, -0.04], [4.23, -7.11, 1.39], [5.65, -5.68, -0.02], [7.07, -4.29, 1.41], [0.02, -14.21, 2.86], [1.44, -12.77, 4.26], [2.84, -11.35, 2.83], [4.24, -9.91, 4.25], [5.66, -8.5, 2.82], [7.14, -7.11, 4.21], [2.87, -14.18, 5.67], [4.26, -12.75, 7.11], [5.64, -11.3, 5.69], [7.08, -9.9, 7.11], [8.51, -8.5, 5.69], [9.93, -7.1, 7.12], [2.87, -17.02, 8.48], [4.22, -15.62, 9.99], [5.6, -14.17, 8.61], [7.1, -12.75, 9.96], [8.51, -11.3, 8.55], [9.94, -9.91, 9.97], [5.72, -17.02, 11.34], [7.13, -15.61, 12.78], [-0.01, -5.67, -0.02], [1.41, -4.26, 1.41], [2.84, -2.84, 0.0], [4.27, -1.44, 1.43], [-2.84, -11.37, 2.84], [-1.41, -9.95, 4.26], [-0.02, -8.53, 2.82], [1.42, -7.1, 4.25], [2.83, -5.69, 2.81], [4.21, -4.32, 4.28], [-2.85, -14.21, 5.64], [-1.42, -12.81, 7.05], [0.01, -11.36, 5.68], [1.4, -9.92, 7.11], [2.83, -8.52, 5.68], [4.31, -7.07, 7.0], [5.74, -5.69, 5.61], [7.1, -4.27, 7.09], [0.01, -14.19, 8.49], [1.42, -12.79, 9.92], [2.82, -11.34, 8.51], [4.23, -9.91, 9.94], [5.64, -8.49, 8.53], [7.08, -7.09, 9.94], [2.81, -14.19, 11.38], [4.28, -12.81, 12.77], [5.65, -11.34, 11.36], [7.07, -9.93, 12.77], [2.86, -17.03, 14.2], [4.29, -15.63, 15.63], [0.01, 0.01, 0.02], [1.45, 1.37, 1.47], [-2.82, -5.68, 2.84], [-1.39, -4.23, 4.28], [0.03, -2.83, 2.85], [1.46, -1.53, 4.36], [-5.66, -11.35, 5.68], [-4.23, -9.94, 7.1], [-2.81, -8.52, 5.68], [-1.39, -7.07, 7.13], [-0.02, -5.73, 5.63], [-0.5, -7.47, 11.83], [-2.84, -11.42, 8.49], [-1.45, -10.01, 9.89], [0.01, -8.49, 8.58], [1.6, -6.92, 9.64], [-2.82, -14.18, 11.33], [-1.41, -12.78, 12.77], [0.01, -11.36, 11.34], [1.47, -9.99, 12.77], [-0.01, -14.19, 14.21], [1.44, -12.82, 15.64], [-5.66, -5.7, 5.68], [-4.27, -4.26, 7.1], [-5.64, -8.52, 8.55], [-4.21, -7.1, 9.97], [-5.72, -11.42, 11.37], [-4.29, -10.02, 12.73]]}}, "run_times": ["r²SCAN relaxation of the crystal's own cell in VASP (2 atoms): 82 s on 16 vCPUs (AMD EPYC).", "r²SCAN relaxation in VASP (144 atoms): 233 s on 32 vCPUs (Intel Xeon).", "a leg of a r²SCAN trajectory in VASP, 13 runs (144 atoms): 466 to 3,664 s each on 32 vCPUs (AMD EPYC, Intel Xeon).", "r²SCAN relaxation after a trajectory, in VASP, 2 runs (144 atoms): 371 to 432 s each on 32 vCPUs (AMD EPYC).", "single points in VASP (r²SCAN, PBEsol, RPBE), 3 runs (144 atoms): 103 to 164 s each on 32 vCPUs (AMD EPYC, Intel Xeon).", "single point in VASP (r²SCAN), 7 runs (144 atoms): 197 to 387 s each on 32 vCPUs (AMD EPYC).", "single points in VASP (r²SCAN, HSE06), 3 runs (144 atoms): 1,118 to 1,534 s each on 32 vCPUs (AMD EPYC).", "r²SCAN single point in VASP, with Bader's charges by critic2 (144 atoms): 220 s on 32 vCPUs (AMD EPYC)."]}